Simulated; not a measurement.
{"formula": "Ni2HfSi", "space_group": "P6_3/mmc", "property": "electric field gradients and quadrupole couplings", "method": {"name": "r²SCAN", "program": "our DFT code", "known_error": "In our tests on 74 crystals, none a known magnet or with a U, 83 quadrupole couplings lay typically 10% from the measured ones, but small ones can be far off, and in four salts with nearly degenerate d orbitals Fe's Mössbauer splittings were mostly 1.6 to 3 times too large."}, "notes": ["The gradients are for atoms at rest. Vzz is the tensor's principal value of largest size. A coupling is the size of eQVzz/h, for the isotope's tabulated quadrupole moment Q (Stone, IAEA, INDC(NDS)-0833, 2021).", "Spin–orbit coupling is left out, which can move the gradients at and beside Hf. In our tests it moved some heavy elements' by next to nothing, and Bi's in Bi₂Se₃ by over half.", "The gradient at Ni is less sure than the known error says. In our repeats of gradients over 0.3 × 10²¹ V/m² that passed our other checks, our DFT code's and VASP's sizes differed by over a quarter at 17 of 48 sites of Ni and 12 of 44 of Ir, against 4% of all others.", "The gradients are those of the magnetic state, whose order, uneven filling of the orbitals or slight distortion can give a site a gradient or an asymmetry that the structure's symmetry forbids. Where it makes a site's atoms differ, the largest is given. An NQR line leaves out the hyperfine field of that order, which would split it."], "caution": "Some of these results are doubtful; see the notes after them.", "values": {"sites": {"Ni": {"Vzz_1e21_V_per_m2": -0.69, "asymmetry": 0.0, "isotope": "61Ni", "quadrupole_coupling_size_MHz": 2.69, "highest_NQR_line_MHz": 1.34}, "Hf": {"Vzz_1e21_V_per_m2": -12.6, "asymmetry": 0.0, "Vzz_axis": "along c (towards a neighbouring Ni)", "isotope": "177Hf", "quadrupole_coupling_size_MHz": 1029, "highest_NQR_line_MHz": 221}, "Si": {"Vzz_1e21_V_per_m2": 4.36, "asymmetry": 0.0}}}, "structure": {"cell": {"a": 3.933, "c": 8.043}, "sites": [["Ni", "4f", "1/3", "2/3", 0.5814], ["Hf", "2c", "1/3", "2/3", 0.25], ["Si", "2a", 0, 0, 0]], "relaxed_in": "r²SCAN", "starting_structure": "a calculated one from the Alexandria database"}, "ground_state": {"method": "r²SCAN", "program": "our DFT code", "energy_above_hull_meV_per_atom": 44, "magnetic_order": "ferromagnetic", "kind_of_order_is_decided_in_this_method": false}, "notes_on_the_results": {"notes": ["At Ni and Si, a coarser mesh of k-points may change the gradient by up to a quarter, or by 0.04 × 10²¹ V/m² where it is small.", "The remaining notes are on the crystal's structure and ground state.", "The magnetic order is undecided, since the lowest states are too close to rank with confidence. DFT often gives a metal weak moments that the real one lacks, so this one's may not be real."]}, "run_times": {"this_property": ["Our DFT code, r²SCAN single point with electric field gradients, 2 runs (8 atoms, spin-polarised): 50 s (2,048 k-points) and 1.8 min (4,410 k-points) on 16 vCPUs (AMD EPYC)."]}}